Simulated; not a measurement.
{"formula": "ZrNbAs", "space_group": "I4/mmm", "property": "plasma frequency and Fermi velocity", "method": {"name": "r²SCAN", "program": "The DFT code and BoltzTraP2 26.3.1", "known_error": "In our tests on 28 metals, its plasma frequencies missed the measured ones by 13% in the median and were mostly too high, most of all in the magnets Fe and FeSn, at 1.7 and 2.6 times the measured."}, "notes": ["BoltzTraP2 interpolated the bands from 525 irreducible k-points. The sums over the Fermi surface are at 300 K, without spin–orbit coupling. The plasma frequency is Drude's, unscreened. All electrons are taken to have one mean free path λ, which isn't calculated. Correlations that make electrons heavier are left out."], "caution": "The crystal's structure or ground state is in some doubt; see the notes after the results.", "structure": {"cell": {"a": 3.9, "c": 14.547}, "sites": [["Zr", "4e", 0, 0, 0.1733], ["Nb", "4c", 0, 0.5, 0], ["As", "4e", 0, 0, 0.3633]], "relaxed_in": "r²SCAN", "starting_structure": "a calculated one from the Open Quantum Materials Database"}, "values": {"plasma_frequency_eV": 4.21, "rms_fermi_velocity_1e5_m_per_s": 5.05, "resistivity_times_mean_free_path_1e-16_ohm_m2": 14.7, "lowest_plasma_frequency_eV": 3.58, "highest_plasma_frequency_eV": 4.49, "resistivity_times_mean_free_path_along_best_axis_1e-16_ohm_m2": 13.4, "resistivity_times_mean_free_path_along_worst_axis_1e-16_ohm_m2": 18.0}, "ground_state": {"method": "r²SCAN", "program": "dft", "energy_above_hull_meV_per_atom": 36, "magnetic_order": "none"}, "notes_on_the_results": {"notes": ["The plasma frequency is 4.49 eV in the ab plane and 3.58 along c, with a root mean square of 4.21. On their own k-mesh, these sums have 0.49 states per eV and atom at the Fermi level.", "The resistivity times λ is 13.4 × 10⁻¹⁶ Ω m² in the ab plane and 18.0 along c, with a harmonic mean of 14.7.", "The remaining notes are on the crystal's structure and ground state.", "The crystal lies 36 meV per atom above another structure of this formula, one built by analogy with a form of ZrNbP, in space group Pnma."]}, "run_times": {"this_property": ["r²SCAN single point with band energies, 4 runs (6 atoms, 400 k-points): from 14 s (bands at 87 k-points) to 28 s (bands at 320 k-points) on 4 vCPUs (Intel Xeon), summing to 85 s.", "r²SCAN single point with band energies (6 atoms, 400 k-points, bands at 525 k-points): 17 s on 16 vCPUs (Intel Xeon).", "BoltzTraP2, band interpolation and Boltzmann transport, 3 runs (6 atoms, 4 bands): from 5 s (180 irreducible k-points) to 7 s (525 irreducible k-points) on 4 vCPUs (AMD EPYC), summing to 18 s.", "Together these used 11 vCPU-minutes."]}}